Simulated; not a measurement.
{"formula": "HfZr5Al2", "space_group": "Pbam", "property": "relaxed structure and formation energy", "method": {"name": "r²SCAN", "program": "dft", "known_error": "On alloys and other crystals with few anions or none in our tests, it missed measured formation enthalpies by 0.05 eV per atom and volumes by 1.5% on average. Its competing phases and elements may have used any of our builds. Put on one zero, their energies agreed within 0.13 meV per atom in nine of ten, but about one magnetic run in fifty ended in another state."}, "notes": ["A learned potential took the relaxation's first steps, and DFT finished it. No distortion of lower symmetry was looked for, except any that an order of spins or orbitals brings, so the crystal may be unstable against one.", "The values with spin–orbit coupling rest on a further run, with no atom moved. All the others leave it out.", "The hull is built from a list of measured and predicted phases of these elements, in the same method. Most of those were relaxed by a learned potential and then loosely by DFT, which in a few left the potential's cell as it was.", "In our tests the cohesive energies of 22 transition metals missed by 0.4 eV per atom on average, and a compound carries its elements' errors in proportion.", "The states at the Fermi level are averaged over about 0.1 eV.", "A label such as Zr1 counts that element's sites, in the structure's order.", "The formation energy is relative to hcp Hf, ω-Zr (lower in r²SCAN than its usual form) and fcc Al.", "Our list of phases has no other structure of this formula, so none was compared."], "structure": {"cell": {"a": 6.174, "b": 12.359, "c": 4.367}, "sites": [["Hf", "2a", 0, 0, 0], ["Zr", "2c", 0, 0.5, 0], ["Zr", "4g", 0.0001, 0.2492, 0], ["Zr", "4h", 0.2495, 0.8755, 0.5], ["Al", "4h", 0.2478, 0.1242, 0.5]], "relaxed_in": "r²SCAN", "before_relaxation": {"source": "a calculated one from the Alexandria database", "space_group": "Pbam", "cell": {"a": 6.187, "b": 12.374, "c": 4.375}, "sites": [["Hf", "2a", 0, 0, 0], ["Zr", "2c", 0, 0.5, 0], ["Zr", "4g", 0.0008, 0.2492, 0], ["Zr", "4h", 0.2486, 0.8757, 0.5], ["Al", "4h", 0.2487, 0.1245, 0.5]]}}, "values": {"formation_energy_eV_per_atom": -0.297, "energy_above_hull_meV_per_atom": 14, "cohesive_energy_eV_per_atom": 5.55, "band_gap_eV": 0.0, "states_at_fermi_level_per_eV_per_atom": 0.7, "unenhanced_sommerfeld_coefficient_mJ_per_K2_per_mol_of_atoms": 1.65, "density_g_per_cm3": 6.86, "volume_Å3_per_atom": 20.83, "magnetic_order": "none", "formation_energy_with_spin_orbit_eV_per_atom": -0.297, "band_gap_with_spin_orbit_eV": 0.0, "states_at_fermi_level_with_spin_orbit_per_eV_per_atom": 0.71, "dimensions_of_bonding": 3, "is_polar": false, "nearest_neighbours_Å": {"Zr–Al": 3.07, "Hf–Al": 3.08, "Hf–Zr": 3.08, "Zr–Zr": 3.08}, "neighbours": {"Hf": "4 Al at 3.08 Å and 8 Zr (6 at 3.08 and 2 at 3.09 Å) [cuboctahedron]", "Zr1": "6 Zr (4 at 3.09 and 2 at 3.10 Å), 2 Hf at 3.09 Å and 4 Al at 3.09 Å [cuboctahedron]", "Zr2": "1 Hf at 3.08 Å, 4 Al (2 at 3.08 and 2 at 3.11 Å) and 7 Zr (2 at 3.08, 2 at 3.09 and 3 at 3.10 Å) [cuboctahedron]", "Zr3": "4 Al (2 at 3.07, 1 at 3.10 and 1 at 3.11 Å), 2 Hf at 3.08 Å and 6 Zr (2 at 3.08, 2 at 3.09 and 2 at 3.10 Å) [cuboctahedron]", "Al": "10 Zr at 3.07 to 3.11 Å and 2 Hf at 3.08 Å [cuboctahedron]"}, "lowest_mixture_of_other_formulas": [{"formula": "Zr4Al3", "space_group": "P6/mmm", "share_of_atoms": 0.525, "formation_energy_eV_per_atom": -0.512, "structure_is_from": "the Materials Project"}, {"formula": "HfZr2", "space_group": "P6/mmm", "share_of_atoms": 0.375, "formation_energy_eV_per_atom": -0.03, "structure_is_from": "OQMD"}, {"formula": "Zr3Al", "space_group": "Pm-3m", "share_of_atoms": 0.1, "formation_energy_eV_per_atom": -0.309, "structure_is_from": "the Materials Project"}], "energy_above_that_mixture_meV_per_atom": 14}, "notes_on_the_results": {"notes": ["The relaxed crystal is itself among the listed phases, one from Alexandria.", "No lower state came from starting with parallel or opposed spins."]}, "run_times": {"relaxation_and_ground_state": ["The learned potential PET-MAD, first guess at the structure, which DFT may not use (16 atoms): 20 s on 4 vCPUs (AMD EPYC).", "r²SCAN single point, 2 runs (16 atoms): 20 s (96 k-points, light settings) and 23 s (30 k-points, spin-polarised) on 4 vCPUs (AMD EPYC).", "r²SCAN single point, 10 runs (16 atoms): from 11 s to 21 s (both of those: 96 k-points, spin-polarised, light settings) on 16 vCPUs (AMD EPYC), summing to 2.4 min.", "r²SCAN relaxation (16 atoms, 120 k-points, 4 steps): 18 s on 16 vCPUs (AMD EPYC).", "r²SCAN single point with band energies (16 atoms, 140 k-points, bands at 147 k-points): 14 s on 16 vCPUs (AMD EPYC).", "r²SCAN single point with density of states (16 atoms, 64 k-points, 512-point k-mesh for the density of states): 16 s on 16 vCPUs (AMD EPYC).", "r²SCAN+SOC single point with density of states (16 atoms, 64 k-points, 512-point k-mesh for the density of states): 56 s on 16 vCPUs (AMD EPYC).", "Together these used 70 vCPU-minutes."]}}